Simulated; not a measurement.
{"formula": "KEuIrH6", "space_group": "F-43m", "property": "magnetic ground state among collinear orders", "method": {"name": "r²SCAN", "program": "dft", "known_error": "On compounds whose moments are Eu's in our tests, it told rightly whether a magnet has a net moment or is an antiferromagnet in 40 of 65, gave a net moment to 25 of the 51 antiferromagnets, and gave moments to all 6 that have no magnetic order. Its competing phases and elements may have used any of our builds. Put on one zero, their energies agreed within 0.13 meV per atom in nine of ten, but about one magnetic run in fifty ended in another state."}, "notes": ["The moments are spins alone, and a site's is that within a sphere whose radius is about 0.4 of its atom's shortest bond.", "The values with spin–orbit coupling rest on a further run, with no atom moved and the spins started along c. All the others leave it out.", "r²SCAN can make the volume of a compound of divalent Eu 5% too small.", "r²SCAN puts europium's filled 4f states too high, so the real gap may be much wider than r²SCAN's.", "The ground state's two gaps alone don't show whether spin–orbit coupling has inverted the bands.", "With spin–orbit coupling a gap in r²SCAN is usually too narrow, unless the bands are inverted, so it needn't be nearer the real one than the gap without."], "caution": "Some of these results are doubtful; see the notes after them.", "values": {"magnetic_order": "ferromagnetic", "kind_of_order_is_decided_in_this_method": true, "net_moment_μB_per_formula_unit": 7.0, "magnetisation_T": 0.72, "site_moments_μB": {"Eu": 6.83}, "with_spin_orbit": {"sizes_of_spin_moments_μB": {"Eu": 6.8}, "net_spin_moment_μB_per_formula_unit": 6.98}, "without_it_on_the_same_k_points": {"sizes_of_spin_moments_μB": {"Eu": 6.83}, "net_spin_moment_μB_per_formula_unit": 7.0}, "list_of_orders": [{"order": "parallel spins", "energy_meV_per_magnetic_atom": 0}, {"order": "spins opposed in half of the Eu–Eu pairs at 5.43 Å", "energy_meV_per_magnetic_atom": 2.1}, {"order": "spins opposed in 2/3 of the Eu–Eu pairs at 5.43 Å", "energy_meV_per_magnetic_atom": 2.7}]}, "structure": {"cell": {"a": 7.679}, "sites": [["K", "4a", 0, 0, 0], ["Eu", "4b", 0.5, 0.5, 0.5], ["Ir", "4c", 0.25, 0.25, 0.25], ["H", "24g", 0.0317, 0.25, 0.25]], "relaxed_in": "r²SCAN", "starting_structure": "a calculated one, made by putting other elements into a structure from the Materials Project or the Crystallography Open Database and relaxing it with the learned potential PET-OMat"}, "ground_state": {"method": "r²SCAN", "program": "dft", "energy_above_hull_meV_per_atom": 0}, "notes_on_the_results": {"notes": ["By their coarse meshes of k-points, the list's energies can be several meV off.", "This is the lowest state found from three collinear starts. The list's distances and energies, per Eu, are from rougher runs with fewer k-points, on the structure relaxed from parallel spins. With the full k-points, and relaxed only where that promised a gain, the best other state lies 2.1 meV per Eu higher."]}}